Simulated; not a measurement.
{"title": "A matched pair for the selective deposition of HfO₂: Hf(NEtMe)₄, with no inhibitor, on Cu(111) and on chlorinated cristobalite", "precursor": "Hf(NEtMe)₄ [tetrakis(ethylmethylamido)hafnium]", "series": ["Selective deposition: each precursor, with no inhibitor, on two surfaces. The first is bare Cu(111), and the second is α-cristobalite SiO₂(101) with 4.9 Cl per nm²", "Selective deposition: Hf(NEtMe)₄ [tetrakis(ethylmethylamido)hafnium], with no inhibitor, on two surfaces. The first is bare Cu(111), and the second is each member in turn"], "method": "Plane-wave PAW DFT, on periodic slabs. Learned potentials quenched any glass and proposed the poses and paths, and r²SCAN+rVV10 refined the lowest, so it gives the structures, bond lengths and charges. The other functionals' energies are single points on those structures, with hybrids only where the slab has a gap. A lower pose or path may exist, and only a few sorts of first reaction were searched.", "known_errors": "Such calculations failed our test of whether they predict a measured selectivity. A kinetic rule, which we fixed beforehand, turned their energies into a call of growth on one surface, on the other, or with no selectivity. It was right for 22 of 50 published cases (44%), where always saying “no selectivity” is right for 25. Of the 25 selective cases it got 6 and had 3 backwards, and it called 9 of the other 25 selective. Where all the functionals agreed it was right for 19 of 38. On 24 further cases it got 11, as does that same guess. This tests the slabs, the energies and that rule together, and says nothing of any one energy's accuracy. The simpler comparisons of rates that are given here weren't tested themselves, and neither they nor the methods' agreement should be read as a forecast of whether or where a film grows. Each surface is one small, ideal patch, which is taken to stay as it is. A rate is that of the most reactive site that was found, however scarce, so a face with few such sites can seem as reactive as one with many. Steps, grain boundaries, dirt, later reactions, the precursor's decomposition in the gas and the growth of nuclei are left out, so a ratio of first steps' rates isn't a film's selectivity. This method's transition states missed our check against measurements: r²SCAN+rVV10 put 18 of 19, mostly of small molecules on silicon and metals, lower against the gas than experiments do, and was off by 0.38 eV on average (76% of their mean size, or 3.7 decades in a rate at 250 °C), and rev-vdW-DF2 by 0.30 eV (59%). A second check judged r²SCAN+rVV10's mean errors by pass marks that we fixed beforehand. Its measurements are mostly of small molecules, and its desorptions mostly of weakly bound ones, near 200 K. The 55 free-energy barriers to desorption from metals were 22% off, mostly too high, which passes, but is no better than guessing one value for all (rev-vdW-DF2 was 30% off, mostly too low, and misses). Without Au and Ag r²SCAN+rVV10's error is 32%, which would miss. The 31 on bare oxides and graphite were 18% off, which passes (rev-vdW-DF2 was 29% off, and misses). The 20 prefactors of desorption were 1.5 decades off, mostly too high, which only just passes, but is no better than guessing one value for all. The 16 free-energy barriers to a first reaction on metals were 26% off, mostly too low, which misses (rev-vdW-DF2 was 26% off, mostly too low, and misses). The 14 free-energy barriers to a layer's decomposition on metals were 51% off, mostly too high, which misses, and is no better than guessing one value for all (rev-vdW-DF2 was 50% off, and misses). The worst was four times too high, in a perfect layer that left its fragments no free site, and 3 more layers gave no value. The 10 chances that a precursor reacts at a collision were 4.2 decades off, too high in 8, which misses, and is no better than guessing one value for all (rev-vdW-DF2 was 4.0 decades off, too high in 8, and misses). About half of those references are our estimates from the dose that saturates a face, whereas the calculation is for its best site. The 12 chances that H₂ or CH₄ reacts at a collision with a metal were 1.6 decades off, too high in 12, which passes (rev-vdW-DF2 was 1.0 decades off, too high in 10, and passes). The 43 full layers' densities were 27% off, which misses. On metals the outcome was right for 42 of 43 molecules that react on heating, and 18 of 27 that leave whole, which misses. Another 5 of its slowest cases hadn't ended. No rate was checked for a precursor of Mo, Ru or Hf, on a native oxide, or for any precursor on a layer.", "definitions": "Energies are electronic ones, in eV, with no zero-point term. A binding energy, a top and a reaction energy count from the surface and the molecule apart, and are negative where they lie lower. A reaction's top is its highest saddle, or what stands in for one, and its products may lie higher still. Its barrier is that top above the whole molecule's bound state, as it's given. No barrier was searched between that state and the gas or a path's start, so the desorption barrier is taken as the binding's size. A reaction's values are those of the site where its path was followed, and its product may lie lower at another. A table of the fastest reaction's rates takes each method's own fastest at each temperature. A star marks what is bound to the surface, and ·H a molecule or ligand that has taken up a hydrogen.", "rates": {"about": "Rates are by transition-state theory, from each named method's energies on r²SCAN+rVV10's structures, with a value for each temperature. The spread is the range of the methods' logarithms. rev-vdW-DF2 and optB88-vdW are close kin, so their agreement shows little. Gases are ideal, with their translation, rigid rotation, symmetry number and spin. Calculated vibrations are r²SCAN+rVV10's harmonic ones, of the whole molecule and of the surface's light atoms that it engages. A small imaginary one counts as real, and any under 50 cm⁻¹ is raised to that. Estimated vibrations come from a rule of ours, which turns a gas's rigid motions into soft vibrations and is fitted to calculated ones, so their prefactors are only typical ones. On 919 calculated states, most of them outside that fit, it misses the free energy's thermal part by 12% on average (about 13-fold in a rate at 280 °C), and by far more with bulky ligands, so it's shifted to match a like calculated state where there is one. Every site is taken to cover 0.2 nm², to match the calculated one, to ignore its neighbours and to trap each molecule that strikes it while it's empty. Desorption follows from that by detailed balance. “At once” marks a constant over kT/h, about 10¹³ s⁻¹, where this theory fails and no spread is given. A reaction's rate is how fast an unreacted site is converted for good, if that were its only reaction. A product can fall back until its by-product leaves, or until a further step uses it up, which is assumed to take a second. Only the time that a site spends unreacted is counted, so a rate can exceed that step's. An H atom that splits off an arriving molecule on a metal is assumed not to return. The rate includes the wait for a molecule, so it can't exceed the collisions, and methods that all reach that limit may still differ on the barrier. Tunnelling, other conformers and a weakly bound molecule's free gliding are left out, so the spread isn't the whole error. These are single steps on an ideal face, and not rates of growth.", "celsius": [150, 250, 350], "pressures_Pa": {"precursor": 10}}, "surfaces": {"Cu(111)": {"is": "bare Cu(111)", "work_function_eV": {"r²SCAN+rVV10": 4.94}}, "chlorinated cristobalite": {"is": "α-cristobalite SiO₂(101) with 4.9 Cl per nm²", "slab's_band_edges_from_the_vacuum_eV": {"r²SCAN+rVV10": {"highest_filled": -8.57, "lowest_empty": -1.79}, "HSE06-D3(BJ)": {"highest_filled": -9.26, "lowest_empty": -1.52}}}}, "precursor_on_the_clean_surfaces": {"Cu(111)": {"cell": "1.48 nm², 108 atoms before the gas, 3×3 k-points and 510 eV", "whole_molecule": {"held_by": "3 bonds between its Hf and the face's Cu and 2 bonds between its N and the face's Cu", "shortest_distances_Å": {"its Hf to the face's Cu": 3.02, "its N to the face's Cu": 2.22}, "its_most_stretched_bond": "Hf–N, by 4%", "bader_charge_of_the_bound_molecule_e": 0.11, "binding_energy_eV": {"r²SCAN+rVV10": -1.93, "rev-vdW-DF2": -1.32, "optB88-vdW": -1.54, "spread": "0.61 eV (32%)"}, "vibrations": "calculated", "desorption": {"log10_prefactor_per_second_at_250_C": 21.7, "log10_rate_constant_per_second": {"r²SCAN+rVV10": [-0.3, 3.9, 6.7], "rev-vdW-DF2": [6.9, 9.7, 11.6], "optB88-vdW": [4.3, 7.7, 9.9], "spread": [7.2, 5.8, 4.9]}}}, "fastest_reaction_by_r²SCAN+rVV10_at_250_C": {"equation": "Hf(NEtMe)₄ → C₁₂H₃₁HfN₄* + H*, by C–H scission", "doubts": ["Some of these results are doubtful; see the notes after them."], "sort": "scission of one of its C–H bonds", "lengths_at_its_top_Å": {"C–H, parting": 1.64}, "bader_charge_of_the_gas's_atoms_at_its_end_e": 0.3, "barrier_eV": {"r²SCAN+rVV10": 0.6, "rev-vdW-DF2": 0.56, "optB88-vdW": 0.61, "spread": "0.05 eV (8%)"}, "top_eV": {"r²SCAN+rVV10": -1.33, "rev-vdW-DF2": -0.76, "optB88-vdW": -0.93, "spread": "0.57 eV (43%)"}, "reaction_energy_eV": {"r²SCAN+rVV10": -1.64, "rev-vdW-DF2": -1.05, "optB88-vdW": -1.23, "spread": "0.59 eV (36%)"}, "vibrations": "calculated and estimated", "log10_prefactor_per_second_at_250_C": 13.6, "notes_on_the_results": {"doubts": ["By r²SCAN+rVV10 at 250 °C its H could return within a second, so its rate holds only if that H is carried off."]}}, "log10_rate_of_the_fastest_reaction_per_site_per_second": {"r²SCAN+rVV10": [4.1, 4.1, 4.0], "rev-vdW-DF2": [4.1, 3.6, 2.6], "optB88-vdW": [4.1, 4.0, 3.7], "spread": [0.0, 0.5, 1.4]}, "other_reactions": [{"equation": "Hf(NEtMe)₄ → Hf(NEtMe)₃* + NEtMe*", "doubts": ["Some of these results are doubtful; see the notes after them."], "r²SCAN+rVV10": {"top_eV": -1.52, "reaction_energy_eV": -2.09}, "notes_on_the_results": {"doubts": ["At 250 °C its product mostly falls back.", "Its reaction energy is that of a lower form of the product, to which no way was calculated."]}}]}, "chlorinated cristobalite": {"cell": "1.63 nm², 104 atoms before the gas, 1×1 k-points and 540 eV", "whole_molecule": {"held_by": "no bond or hydrogen bond, going by distances", "shortest_distances_Å": {"its Hf to the face's Cl": 3.87}, "bader_charge_of_the_bound_molecule_e": 0.02, "binding_energy_eV": {"r²SCAN+rVV10": -0.7, "rev-vdW-DF2": -0.64, "optB88-vdW": -0.98, "HSE06-D3(BJ)": -0.81, "ωB97M-V": -0.8, "spread": "0.34 eV (49%)"}, "vibrations": "calculated", "desorption": {"log10_rate_constant_per_second": {"r²SCAN+rVV10": [12.2, "at once", "at once"], "rev-vdW-DF2": [12.9, "at once", "at once"], "optB88-vdW": [8.8, 10.8, 12.2], "HSE06-D3(BJ)": [10.9, 12.5, "at once"], "ωB97M-V": [11.0, 12.6, "at once"], "spread": [4.1, null, null]}}}, "fastest_reaction_by_r²SCAN+rVV10_at_250_C": {"equation": "Cl* + Hf(NEtMe)₄ → NEtMe* + HfCl(NEtMe)₃", "doubts": ["Some of these results are doubtful; see the notes after them."], "sort": "a swap of its NEtMe for the face's Cl", "lengths_at_its_top_Å": {"Si–N, forming": 2.8}, "barrier_eV": {"r²SCAN+rVV10": 0.89, "rev-vdW-DF2": 0.97, "optB88-vdW": 0.92, "HSE06-D3(BJ)": 0.99, "ωB97M-V": 0.84, "spread": "0.15 eV (17%)"}, "top_eV": {"r²SCAN+rVV10": 0.19, "rev-vdW-DF2": 0.33, "optB88-vdW": -0.06, "HSE06-D3(BJ)": 0.18, "ωB97M-V": 0.04, "spread": "0.39 eV (205%)"}, "reaction_energy_with_the_by_product_in_the_gas_eV": {"r²SCAN+rVV10": -1.05, "rev-vdW-DF2": -0.98, "optB88-vdW": -1.06, "HSE06-D3(BJ)": -1.08, "ωB97M-V": -1.1, "spread": "0.12 eV (11%)"}, "the_same_with_the_product_settled_to_a_lower_form_which_the_rates_do_not_use_eV": {"r²SCAN+rVV10": -1.16, "rev-vdW-DF2": -1.08, "optB88-vdW": -1.16, "HSE06-D3(BJ)": -1.17, "ωB97M-V": -1.21, "spread": "0.13 eV (11%)"}, "desorption_barrier_of_the_by_product_eV": "The products lie under 0.1 eV higher apart than where the path ended, which may be a strained state.", "vibrations": "calculated", "log10_prefactor_per_second_at_250_C": 10.9, "notes_on_the_results": {"doubts": ["Its top is that of an earlier step, on the one way that DFT traced back from its path's start, and another way might be lower."]}}, "log10_rate_of_the_fastest_reaction_per_site_per_second": {"r²SCAN+rVV10": [-8.2, -7.5, -7.0], "rev-vdW-DF2": [-9.9, -8.9, -8.2], "optB88-vdW": [-5.2, -5.1, -5.0], "HSE06-D3(BJ)": [-8.1, -7.4, -6.9], "ωB97M-V": [-6.4, -6.1, -5.8], "spread": [4.7, 3.8, 3.2]}}}, "comparison": {"about": "These are calculated steps on ideal slabs, and no forecast of whether or where a film grows, even where the methods agree. A rule that we built on such steps called 22 of 50 published cases of selective deposition rightly (44%), where always saying “no selectivity” gets 25. What follows comes from the same states as the rates above. The precursor's uptake is how often an empty site gains it for at least a second. Where the bound molecule stays that long, every collision is assumed to count, less any that a calculated saddle before that state turns back. Otherwise it's the collisions times the chance of its likeliest reaction that leaves its central atom there. It has a range where a product can fall back or carry that atom off, or where the whole molecule, if it ignored its neighbours, would fill most sites but leaves within a second, as the further step that uses that state up takes a second or no time. Where r²SCAN+rVV10 has a by-product leave within that second, its calculated exit is the further step, and gives no range.", "at_250_C": "By r²SCAN+rVV10, on Cu(111) the precursor is taken up by reacting (Hf(NEtMe)₄ → C₁₂H₃₁HfN₄* + H*, by C–H scission), at about 10^4 s⁻¹. On Cu(111) that holds only if the H that it loses doesn't return. On chlorinated cristobalite the precursor soon desorbs, and has no reaction, as far as our few DFT runs show, that leaves its central atom there."}, "run_times": {"about": "Measured hours of all the calculations that this pair draws on, most of which other records share. A card is a GPU.", "programs": ["dft", "dft", "PET-MAD-S 1.6.0", "dft-python", "simple-dftd3 1.7"], "r²SCAN+rVV10": {"core_hours": 1267.05}, "rev-vdW-DF2": {"core_hours": 56.12}, "optB88-vdW": {"core_hours": 53.83}, "HSE06-D3(BJ)": {"core_hours": 25.04}, "ωB97M-V": {"core_hours": 59.12, "card_hours": 0.01}, "searches, and other runs": {"core_hours": 272.27, "card_hours": 0.1}}}